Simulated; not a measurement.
{"formula": "Ni3Rh7", "space_group": "P-1", "property": "orbital make-up of the electronic states", "method": {"name": "r²SCAN, with Löwdin's projections of the states", "program": "our DFT code", "known_error": "In our tests on 61 crystals, our DFT code and VASP agreed within 0.05 eV on a centre and 1 point on a share nine times in ten, but another choice of orbitals often changes a share by 10 to 60% of itself, and typically moves a centre by 0.1 eV, or by 0.3 for an early metal's d and 0.7 for a metal's p."}, "notes": ["Our DFT code projects the states on free atoms' orbitals, made orthogonal by Löwdin's method, and our own script averages over energy, so counts and shares are approximate.", "A shell's centre is the mean energy of the middle 80% of its filled states, over all its element's atoms, and its marks are the means around their 10% and 90% points. Its count includes its share of the bonds, so a formally empty shell has one too.", "Energies are from the Fermi level, and states are counted down to −12 eV. A shell may have gaps between its marks, so its centre is a mean and needn't be a level. Weight in a distant band can pull a mark far out, and the centre too.", "Densities of states are of both spins, and are converged to about 5%, except beside narrow peaks and in dips. Those at the Fermi level are averaged over about 0.1 eV, so beside a steep edge they take in its tail.", "The rest of the states lies in shells that aren't named, such as most elements' outer s, or in no orbital, as between the atoms. Most metals' empty p shells aren't projected on, so their neighbours' counts and shares take in part of that weight.", "The remaining notes are on the crystal's structure and ground state.", "r²SCAN can give a metal moments that are too large, or that the real one lacks, and can choose the wrong order."], "caution": "The crystal's structure or ground state is in some doubt; see the notes after the results.", "structure": {"cell": {"a": 4.558, "b": 7.008, "c": 8.739, "alpha": 106.85, "beta": 100.22, "gamma": 96.13}, "sites": [["Ni", "2i", 0.0235, 0.0968, 0.2725], ["Ni", "2i", 0.0748, 0.3023, 0.8273], ["Ni", "2i", 0.173, 0.699, 0.9255], ["Rh", "2i", 0.1203, 0.4957, 0.3701], ["Rh", "2i", 0.2212, 0.8999, 0.4727], ["Rh", "2i", 0.2688, 0.0977, 0.0213], ["Rh", "2i", 0.3237, 0.2998, 0.5755], ["Rh", "2i", 0.3706, 0.4976, 0.1205], ["Rh", "2i", 0.426, 0.7045, 0.6797], ["Rh", "2i", 0.4718, 0.8968, 0.2219]], "relaxed_in": "r²SCAN", "starting_structure": "a calculated one from the Alexandria database"}, "values": {"filled_shells": {"Ni 3d": {"electrons_per_atom": 8.7, "centre_eV": -2.15, "lower_mark_eV": -4.2, "upper_mark_eV": -0.6}, "Rh 4d": {"electrons_per_atom": 8.2, "centre_eV": -3.09, "lower_mark_eV": -5.4, "upper_mark_eV": -0.6}}, "states_at_the_fermi_level_per_eV_per_atom": 1.24, "mean_states_per_eV_per_atom_in_ranges_from_the_fermi_level": {"−1.5 to 0 eV": 1.53, "−0.3 to 0 eV": 1.33, "0 to 0.3 eV": 1.19, "0 to 1.5 eV": 0.91}, "shares_at_the_fermi_level_percent": {"Rh 4d": 68, "Ni 3d": 27, "the rest": 5}, "states_at_the_fermi_level_per_eV_per_atom_of_its_element": {"Ni 3d": 1.12, "Rh 4d": 1.2}}, "ground_state": {"method": "r²SCAN", "program": "our DFT code", "energy_above_hull_meV_per_atom": 37, "magnetic_order": "antiferromagnetic", "kind_of_order_is_decided_in_this_method": false}, "notes_on_the_results": {"notes": ["Within 1.5 eV of the Fermi level the density of states, per eV and atom and averaged over about 0.1 eV, is highest (1.78) at the lower end of that range. Within 1.5 eV of the Fermi level it is lowest (0.26) at the upper end of that range.", "The remaining notes are on the crystal's structure and ground state.", "The magnetic order is undecided, since the lowest states are too close to rank with confidence.", "The ground state leaves out spin–orbit coupling, which is strong on Rh, and can change or remove the moments, and with them the order and any gap."]}, "run_times": {"this_property": ["Our DFT code, r²SCAN single point with density of states (40 atoms, 120 k-points, 600-point k-mesh for the density of states, spin-polarised): 22 min on 16 vCPUs (Intel Xeon)."]}}